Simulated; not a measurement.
{"formula": "FrY3F10", "space_group": "Fm-3m", "property": "lattice thermal conductivity", "of": {"temperature_K": 600}, "method": {"name": "the phonons' Boltzmann equation with three-phonon, four-phonon and isotope scattering, and wave-like tunnelling between branches, on forces from r²SCAN", "program": "The DFT code, phono3py 4.13 and FourPhonon 1.3, with our own scripts for the force constants", "known_error": "In our test of r²SCAN near 300 K on 7 crystals with such strongly damped phonons, it was typically a factor of 1.4 from the measured value, and mostly too low."}, "notes": ["The crystal is taken as perfectly ordered, and any mixing of its elements on one kind of site, as in a solid solution, would usually lower the conductivity, and greatly if their masses differ widely.", "The conductivity is a mean over directions, for the perfect lattice as it is at 0 K, whether or not that survives to this temperature.", "The force constants were fitted to the forces in 28 randomly displaced supercells, with Born charges found by perturbation theory with r²SCAN.", "The strongest bonds set the cubic forces' share, which says little of a loosely held atom.", "The carriers' medians are weighted by the heat that each mode carries, and that of the free path needn't be the product of the other two. These medians follow whichever modes still carry the heat, so more scattering can raise them.", "Branches are counted from the lowest at each wavevector.", "The phonons' mesh has 125 wavevectors, and a listed mode's share of the heat is that of all its equivalent wavevectors together. The modes nearest Γ also stand for the longer waves that the mesh misses, so their shares, and those of the lowest frequencies, depend on the mesh.", "Tunnelling between branches is in the conductivity, and is left out of the shares of the heat and of the medians.", "Fr is taken as one isotope, and the defects that radioactive decay leaves in a real crystal, which lower its conductivity, are left out.", "Wavevectors q are in the reciprocal axes of the conventional cell.", "The vibrations are calculated without spin–orbit coupling, which can shift them with such heavy atoms.", "The remaining notes are on the crystal's structure and ground state.", "Nearly all the compounds of Fr from which the hull is built are copies of like elements' compounds, so a missing competing phase is likelier than usual.", "The gap of a halide in r²SCAN is typically 25 to 35% too narrow, by our tests.", "With spin–orbit coupling a gap in r²SCAN is usually too narrow, so it needn't be nearer the real one than the gap without."], "caution": "Some of these results are doubtful; see the notes after them.", "structure": {"cell": {"a": 11.733}, "sites": [["Fr", "8c", 0.25, 0.25, 0.25], ["Y", "24e", 0.2598, 0, 0], ["F", "32f", 0.3924, 0.3924, 0.3924], ["F", "48h", 0, 0.1638, 0.1638]], "relaxed_in": "r²SCAN", "starting_structure": "a guess, made by putting other elements into another crystal's structure, with its cell estimated from like compounds, by learned potentials and a fit to DFT's volumes"}, "values": {"conductivity_W_per_m_K": 1.7, "isotopically_pure_conductivity_W_per_m_K": 1.7, "conductivity_in_100_nm_grains_W_per_m_K": 1.5, "frequency_below_which_heat_is_carried_in_100_nm_grains_cm-1": {"50%": 50, "90%": 192}, "percent_of_heat_by_the_lowest_three_branches_in_100_nm_grains": 59, "lattice_thermal_diffusivity_mm2_per_s": 0.61, "isochoric_heat_capacity_MJ_per_m3_K": 2.78, "heat_carriers": {"median_free_path_nm": 11, "median_speed_km_per_s": 2.1, "median_lifetime_ps": 6.3, "percent_of_heat_capacity_that_carries_half_the_heat": 0.65}, "frequency_below_which_heat_is_carried_cm-1": {"50%": 49, "90%": 173}, "percent_of_heat_by_frequency_cm-1": {"0 to 50": 55, "50 to 75": 14, "75 to 100": 7, "100 to 125": 8, "125 to 150": 5, "150 to 175": 3, "175 to 200": 2, "200 to 225": 2, "225 to 250": 1, "over 250": 4}, "percent_of_heat_by_branch": {"1": 24, "2": 22, "3": 19, "4": 1, "5": 0, "6": 2, "7 to 84": 32}, "modes_that_carry_the_most_heat": [{"branch": 3, "at": "q = (1/5, 1/5, 1/5)", "equivalent_wavevectors": 8, "frequency_cm-1": 49, "speed_km_per_s": 4.0, "lifetime_ps": 7.0, "percent_of_heat": 11.4}, {"branch": 1, "at": "q = (1/5, 1/5, 1/5)", "equivalent_wavevectors": 8, "frequency_cm-1": 27, "speed_km_per_s": 2.5, "lifetime_ps": 14, "percent_of_heat": 8.9}, {"branch": 2, "at": "q = (1/5, 1/5, 1/5)", "equivalent_wavevectors": 8, "frequency_cm-1": 27, "speed_km_per_s": 2.5, "lifetime_ps": 14, "percent_of_heat": 8.9}, {"branch": 3, "at": "q = (2/5, 0, 0)", "equivalent_wavevectors": 6, "frequency_cm-1": 54, "speed_km_per_s": 3.6, "lifetime_ps": 7.1, "percent_of_heat": 6.5}, {"branch": 1, "at": "q = (2/5, 2/5, 0)", "equivalent_wavevectors": 12, "frequency_cm-1": 41, "speed_km_per_s": 2.1, "lifetime_ps": 11, "percent_of_heat": 5.9}, {"branch": 2, "at": "q = (3/5, 1/5, 1/5)", "equivalent_wavevectors": 24, "frequency_cm-1": 48, "speed_km_per_s": 1.9, "lifetime_ps": 5.4, "percent_of_heat": 4.1}, {"branch": 1, "at": "q = (2/5, 0, 0)", "equivalent_wavevectors": 6, "frequency_cm-1": 32, "speed_km_per_s": 2.5, "lifetime_ps": 7.2, "percent_of_heat": 3.3}, {"branch": 2, "at": "q = (2/5, 0, 0)", "equivalent_wavevectors": 6, "frequency_cm-1": 32, "speed_km_per_s": 2.5, "lifetime_ps": 7.2, "percent_of_heat": 3.3}], "heat_capacity_weighted_anharmonic_linewidth_percent_of_frequency": 5.4, "cubic_forces_at_classical_thermal_displacements_percent_of_harmonic": 25, "four_phonon_percent_of_heat_carrying_phonons_scattering": 12, "tunnelling_percent_of_conductivity": 31}, "ground_state": {"method": "r²SCAN", "program": "dft", "energy_above_hull_meV_per_atom": 0, "magnetic_order": "none"}, "notes_on_the_results": {"notes": ["The conductivity would be 11% higher without four-phonon scattering, and unchanged in the relaxation-time approximation.", "Our own correction for the longest sound waves, which phono3py's mesh samples poorly, gives 14% of the conductivity.", "The grains' walls are taken to scatter every phonon. The conductivity in grains includes 0.51 W/(m K) of tunnelling, which was calculated again with the walls' scattering added to the modes' widths.", "Tunnelling isn't calculated again for the mean values without four-phonon scattering and with one isotope of each element, but is held at 0.51 W/(m K).", "By the fitted force constants, the lowest optical mode at Γ is 62 cm⁻¹, with 93% of its kinetic energy on Fr; and the lowest mode of the waves that double the cell, at L, is 54 cm⁻¹, moving the atoms mostly across the wavevector, with 68% of its kinetic energy on Fr, 18% on Y and 13% on F. A mode can be low because its atoms are heavy, so these shares needn't show which atom is held most loosely.", "At 600 K its phonons are strongly damped. Heat then also shifts their frequencies, which is left out, and can change the value by a third or more.", "A separate calculation of its harmonic spectrum, by frozen waves, found no imaginary mode at its own wavevectors."]}, "run_times": {"this_property": ["Drawing of randomly displaced supercells: 2 s on 4 vCPUs (AMD EPYC).", "r²SCAN single point, 30 runs: from 25 s (140 atoms, 1 k-point) to 4.0 min (140 atoms, 2×2×2 k-mesh) on 16 vCPUs, summing to 32 min.", "r²SCAN single point, 2 runs (84 atoms, 2 k-points): 2.2 min each on 4 vCPUs (Intel Xeon).", "r²SCAN DFPT permittivity and Born charges with their ground state (28 atoms, 3×3×3 k-mesh): 56 s on 16 vCPUs (Intel Xeon).", "phono3py and FourPhonon, phonon Boltzmann transport with three-phonon scattering and randomly sampled four-phonon processes, after a fit of force constants to given forces (28 atoms, 125 three-phonon q-points): 84 s on 16 vCPUs (AMD EPYC).", "Together these used 9.6 vCPU-hours."]}}